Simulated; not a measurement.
{"formula": "WO3", "space_group": "Pnma", "property": "Raman spectrum", "method": {"name": "harmonic modes at Γ, from force constants, Born charges and Raman tensors by perturbation theory in r²SCAN, with Placzek's formula for a powder's areas at 532 nm and 300 K, off resonance", "program": "The DFT code, with our own scripts for the modes, their symmetries and their areas", "known_error": "In our tests on 40 insulators, half of 110 measured Raman lines were met within 1.4%, and nine in ten within 7%; none of those crystals had an imaginary mode at Γ."}, "notes": ["Strongest means of largest area. Widths aren't calculated, and a narrow line may stand taller.", "Only a few kinds of bond are examined in naming a mode's motion, so it may also stretch others.", "The values leave out spin–orbit coupling.", "The remaining notes are on the crystal's structure and ground state.", "The gap in r²SCAN is typically 20 to 30% too narrow, by our tests.", "With spin–orbit coupling a gap in r²SCAN is usually too narrow, so it needn't be nearer the real one than the gap without."], "caution": "Some of these results are doubtful; see the notes after them.", "values": {"lines_allowed_by_symmetry": 18, "strongest_line_cm-1": null, "strongest_line_percent_of_area": null, "strongest_line_efficiency_1e-9_per_cm_per_sr": null, "total_efficiency_1e-9_per_cm_per_sr": null, "lines": [{"frequency_cm-1": 100, "symmetry": "Ag", "area_percent_of_strongest": null, "kinetic_energy_and_motion": "O 100%"}, {"frequency_cm-1": 105, "symmetry": "B2g", "area_percent_of_strongest": null, "kinetic_energy_and_motion": "O 100%"}, {"frequency_cm-1": 132, "symmetry": "B1g", "area_percent_of_strongest": null, "kinetic_energy_and_motion": "O 100%"}, {"frequency_cm-1": 210, "symmetry": "Ag", "area_percent_of_strongest": null, "kinetic_energy_and_motion": "O 100%"}, {"frequency_cm-1": 335, "symmetry": "Ag", "area_percent_of_strongest": null, "kinetic_energy_and_motion": "O 100%"}, {"frequency_cm-1": 344, "symmetry": "B3g", "area_percent_of_strongest": null, "kinetic_energy_and_motion": "O 100%"}, {"frequency_cm-1": 351, "symmetry": "B1g", "area_percent_of_strongest": null, "kinetic_energy_and_motion": "O 100%"}, {"frequency_cm-1": 362, "symmetry": "B2g", "area_percent_of_strongest": null, "kinetic_energy_and_motion": "O 100%"}, {"frequency_cm-1": 448, "symmetry": "B2g", "area_percent_of_strongest": null, "kinetic_energy_and_motion": "O 100%"}, {"frequency_cm-1": 456, "symmetry": "B3g", "area_percent_of_strongest": null, "kinetic_energy_and_motion": "O 100%"}, {"frequency_cm-1": 462, "symmetry": "Ag", "area_percent_of_strongest": null, "kinetic_energy_and_motion": "O 100%"}, {"frequency_cm-1": 464, "symmetry": "B2g", "area_percent_of_strongest": null, "kinetic_energy_and_motion": "O 100%"}, {"frequency_cm-1": 534, "symmetry": "B1g", "area_percent_of_strongest": null, "kinetic_energy_and_motion": "O 100%; stretches W–O"}, {"frequency_cm-1": 550, "symmetry": "B3g", "area_percent_of_strongest": null, "kinetic_energy_and_motion": "O 100%; stretches W–O"}, {"frequency_cm-1": 614, "symmetry": "Ag", "area_percent_of_strongest": null, "kinetic_energy_and_motion": "O 100%; stretches W–O"}, {"frequency_cm-1": 975, "symmetry": "B1g", "area_percent_of_strongest": null, "kinetic_energy_and_motion": "O 100%; stretches W–O"}, {"frequency_cm-1": 1025, "symmetry": "B2g", "area_percent_of_strongest": null, "kinetic_energy_and_motion": "O 100%; stretches W–O"}, {"frequency_cm-1": 1063, "symmetry": "B3g", "area_percent_of_strongest": null, "kinetic_energy_and_motion": "O 100%; stretches W–O"}], "optical_modes_by_where_symmetry_allows_them": {"Raman": "5Ag + 4B1g + 5B2g + 4B3g", "infrared": "7B1u + 6B2u + 7B3u", "neither Raman nor infrared": "7Au"}, "mean_electronic_permittivity": 7.94}, "measured": ["Measured on WO3 (P21/c): electronic permittivity 5 (300 K)."], "structure": {"cell": {"a": 5.334, "b": 7.464, "c": 5.241}, "sites": [["W", "4a", 0, 0, 0], ["O", "4c", 0.0076, 0.25, 0.0678], ["O", "8d", 0.2207, 0.0341, 0.7195]], "relaxed_in": "r²SCAN", "starting_structure": "a calculated one from the Materials Project"}, "ground_state": {"method": "r²SCAN", "program": "dft", "energy_above_hull_meV_per_atom": 40, "magnetic_order": "none"}, "notes_on_the_results": {"notes": ["By the unsettled areas, the line of largest area, at 210 cm⁻¹ and of symmetry Ag, has an efficiency of 1066 × 10⁻⁹ per cm and steradian, and 67% of the area of all the lines. Together, they have 1598 × 10⁻⁹ per cm and steradian.", "No strongest line or area counts as a value, since the structure is unstable as calculated.", "In the vibration at 210 cm⁻¹, with the largest move of an atom taken as 0.1 Å, the first-order changes of length include +0.01 to +0.02 Å for W–O (1.90 Å long).", "For the three strongest lines by the unsettled areas, the sites with at least 15% of the kinetic energy are: O2 (61%) and O1 (39%) in the Ag line at 210 cm⁻¹; O1 (53%) and O2 (47%) in the B2g line at 105 cm⁻¹; O2 (90%) in the Ag line at 100 cm⁻¹. An element's sites are numbered in the structure's order.", "With a least direct gap of only 1.30 eV in r²SCAN, the Raman strengths are rough, and in our test a gap of 1.2 eV gave ZnO the wrong strongest line. They grow fast as a gap narrows, so any error in the gap shows in them, and a laser of 2.33 eV that is near the real gap, or above it, gives other strengths, by resonance.", "An imaginary frequency means that in r²SCAN the crystal would distort along that vibration. Moving the atoms along the vibration at 284i cm⁻¹ would lower the space group to Pmc2_1.", "An imaginary mode, B3u at 284i cm⁻¹, isn't Raman-active, and so isn't among the lines.", "Its harmonic spectrum, by frozen waves, has a mode of 283i cm⁻¹ at Γ, so the crystal may distort at 0 K, and all of this is for the undistorted structure.", "The remaining notes are on the crystal's structure and ground state.", "The crystal lies 40 meV per atom above another structure of this formula, a measured one (COD 2106293) in space group P-1."]}, "run_times": {"this_property": ["r²SCAN DFPT Γ-point phonons, permittivity and Born charges with their ground state (16 atoms, 120 k-points, further k-points of its own for the field's response): 70 s on 16 vCPUs (AMD EPYC).", "r²SCAN DFPT Raman tensors and χ⁽²⁾ with their ground state (16 atoms, 75 k-points, 384-point k-mesh for the density and further k-points of its own for the field's response): 4.9 min on 16 vCPUs (AMD EPYC).", "Together these used 98 vCPU-minutes."]}}